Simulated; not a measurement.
{"formula": "BaTe3O7", "space_group": "P2_1/c", "property": "lattice thermal conductivity", "of": {"temperature_K": 600}, "method": {"name": "the phonons' Boltzmann equation with three-phonon, four-phonon and isotope scattering, and wave-like tunnelling between branches, on forces from r²SCAN", "program": "The DFT code, phono3py 4.13 and FourPhonon 1.3, with our own scripts for the force constants", "known_error": "In our tests near 300 K, some in PBEsol, crystals that were too anharmonic for this method or had imaginary modes came out at 0.3 to 4 times the measured value."}, "notes": ["An element's sites are numbered in the order in which the structure lists them.", "Wavevectors q are in the reciprocal axes of the conventional cell.", "The values leave out spin–orbit coupling.", "The remaining notes are on the crystal's structure and ground state.", "The gap in r²SCAN is typically 20 to 30% too narrow, by our tests."], "caution": "Some of these results are doubtful; see the notes after them.", "values": {"conductivity_W_per_m_K": null}, "structure": {"cell": {"a": 10.303, "b": 5.29, "c": 15.704, "beta": 121.15}, "sites": [["Ba", "4e", 0.0803, 0.2404, 0.3949], ["Te", "4e", 0.2356, 0.2281, 0.2079], ["Te", "4e", 0.3129, 0.7399, 0.1066], ["Te", "4e", 0.4235, 0.6952, 0.9074], ["O", "4e", 0.063, 0.2145, 0.7118], ["O", "4e", 0.1585, 0.5236, 0.0961], ["O", "4e", 0.1585, 0.0285, 0.0886], ["O", "4e", 0.2441, 0.7293, 0.4725], ["O", "4e", 0.2569, 0.6279, 0.7692], ["O", "4e", 0.3959, 0.1456, 0.4343], ["O", "4e", 0.4198, 0.1156, 0.6202]], "relaxed_in": "r²SCAN", "starting_structure": "a measured one from the Crystallography Open Database"}, "ground_state": {"method": "r²SCAN", "program": "dft", "energy_above_hull_meV_per_atom": 0, "magnetic_order": "none"}, "notes_on_the_results": {"notes": ["The conductivity isn't settled, since at 600 K the calculated widths of its phonons are on average 8.8% of their frequencies, and we trust this perturbation theory only up to 8%. The fitted force constants give no imaginary phonon.", "The solution itself came to 0.85 W/(m K), as a mean over directions. That and the figures below may be far off, and count as no values. In our tests, crystals that were too anharmonic mostly came out at 0.4 to 0.9 times their measured conductivities, but CuI at 4 times. The force constants were fitted to the forces in 70 randomly displaced supercells, with Born charges found by perturbation theory with r²SCAN.", "By direction, the solution came to 0.89 W/(m K) along a, 0.76 along b and 1.04 along c, and its principal values are 0.75, 0.76 and 1.05. The lowest lies 11° from the normal to b and c.", "The heat capacity is 2.33 MJ/(m³ K). In displacements as large as classical thermal motion's, the cubic forces are 21% of the harmonic ones. The strongest bonds set that figure, which says little of a loosely held atom. Over all the modes, most of which carry little heat, the phonons' widths are on average 8.8% of their frequencies. Four-phonon collisions make 18% of the scattering of those that carry the heat.", "Half of the heat is carried by phonons below 33 cm⁻¹, and nine tenths below 301, in a spectrum that reaches 791 and whose widest gap runs from 498 to 544. Half is carried by free paths of over 4.9 nm, in modes that hold 0.65% of the heat capacity. Half is carried by phonons that are faster than 1.7 km/s, and half by those that live longer than 2.6 ps. These medians follow whichever modes still carry the heat, so more scattering can raise them.", "By frequency, in steps of 50 cm⁻¹ from zero, the shares of the heat are 68, 10, 4, 3, 2, 3, 3, 1, 1 and 1%, with 4% above 500. By branch, counted from the lowest at each wavevector, the first 6 carry 16, 22, 17, 5, 4 and 2%, and the other 126 together 34%.", "These are the 8 modes with the largest shares of the heat on this mesh of 105 wavevectors, each with its number of equivalent wavevectors, its frequency, speed and lifetime, and their joint share: branch 3 at q = (1/5, 0, 0), ×2, 25 cm⁻¹, 3.3 km/s, 6.8 ps, 4.5%; branch 3 at q = (1/5, 0, −1/3), ×2, 29 cm⁻¹, 3.5 km/s, 3.9 ps, 3.1%; branch 3 at q = (0, 1/7, 0), ×2, 32 cm⁻¹, 2.9 km/s, 4.2 ps, 3.0%; branch 2 at q = (1/5, 0, −1/3), ×2, 15 cm⁻¹, 1.8 km/s, 14 ps, 3.0%; branch 2 at q = (1/5, 0, 0), ×2, 16 cm⁻¹, 2.1 km/s, 11 ps, 2.8%; branch 2 at q = (0, 1/7, 0), ×2, 17 cm⁻¹, 1.8 km/s, 9.7 ps, 2.6%; branch 2 at q = (0, 0, 1/3), ×2, 15 cm⁻¹, 1.9 km/s, 9.3 ps, 2.4%; branch 2 at q = (1/5, 1/7, 0), ×4, 24 cm⁻¹, 1.9 km/s, 5.3 ps, 2.4%. The modes nearest Γ also stand for the longer waves that the mesh misses, so their shares, and those of the lowest frequencies, depend on the mesh. The four-phonon rates are sampled at random, so the lifetime and share of a mode that is scattered mostly that way can be far off.", "It would be 8% higher without four-phonon scattering, the same with one isotope of each element, and the same by relaxation times. Tunnelling between modes gives 67% of it, or 0.57 W/(m K), which is left out of the shares of the heat above. Our own correction for the longest sound waves, which phono3py's mesh samples poorly, gives 6% of the conductivity. In grains of 100 nm, whose walls scatter every phonon, it is 0.83 W/(m K), or 98% as much. That includes 0.57 W/(m K) of tunnelling, which was calculated again with the walls' scattering added to the modes' widths. Of the heat in those grains, tunnelling aside, half is carried below 36 cm⁻¹ and nine tenths below 314, and the lowest three branches carry 52%. With tunnelling, the conductivity within such a grain is 0.85 W/(m K) along a, 0.74 along b and 1.01 along c. Tunnelling isn't calculated again for the mean values without four-phonon scattering and with one isotope of each element, but is held at 0.57 W/(m K).", "By the fitted force constants, the lowest optical mode at Γ is 37 cm⁻¹, moving the atoms mostly along a, with 58% of its kinetic energy on Te (25% on Te1 and 22% on Te2), 23% on Ba and 20% on O; and the lowest mode of the waves that double the cell, at q = (0, 0, 1/2), is 22 cm⁻¹, with 60% of its kinetic energy on Te (21% on Te2 and 20% on Te1), 23% on Ba and 17% on O. Under 40 cm⁻¹ the fit can be off by tens of cm⁻¹, and can hide a weak instability. A mode can be low because its atoms are heavy, so these shares needn't show which atom is held most loosely.", "At 600 K its phonons are strongly damped. Heat then also shifts their frequencies, which is left out, and can change the value by a third or more.", "A separate calculation of its harmonic spectrum, by frozen waves, found no imaginary mode at its own wavevectors."]}, "run_times": {"this_property": ["Drawing of randomly displaced supercells: 9 s on 4 vCPUs (AMD EPYC).", "r²SCAN single point, 9 runs: from 10 s (132 atoms, 2 k-points) to 62 s (220 atoms, 3 k-points) on 16 vCPUs, summing to 5.0 min.", "r²SCAN single point, 64 runs: from 24 s (132 atoms, 2 k-points) to 7.5 min (176 atoms, 2 k-points) on 4 vCPUs, summing to 2.3 h.", "r²SCAN single point (132 atoms, 2×2×2 k-mesh): 4 s on one H100 GPU.", "r²SCAN DFPT permittivity and Born charges with their ground state (44 atoms, 16 k-points, further k-points of its own for the field's response): 48 s on 16 vCPUs (AMD EPYC).", "phono3py and FourPhonon, phonon Boltzmann transport with three-phonon scattering and randomly sampled four-phonon processes, after a fit of force constants to given forces (44 atoms, 105 three-phonon q-points): 18 min on 16 vCPUs (AMD EPYC).", "Together these used 15 vCPU-hours and 4 s of an H100."]}}